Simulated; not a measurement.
{"formula": "Sc4Mg3Cu", "space_group": "P4/mmm", "property": "optical response and colour of a metal", "method": {"name": "r²SCAN", "program": "dft", "known_error": "In our tests on 21 metals, its reflectance near 633 nm missed the measured one by 4 percentage points in the median, but by 19 to 28 in copper, TiN and AuAl₂, and in an earlier test by 38 in VN."}, "notes": ["The spectrum is that of independent particles, without local fields or spin–orbit coupling. The free electrons' damping isn't calculated, but taken as 0.1 eV. The transitions between bands are smeared by 0.1 eV, and their lifetimes, which would smooth peaks and dips, are left out.", "A reflectance is a flat surface's at normal incidence, and the colour is that of its mirror reflection in daylight. They and ε are means over polarisations. The film is free-standing and has that mean ε, and the sunlight is AM1.5G. The sphere is far smaller than the wavelength, and a value for a range is a mean over photon energy.", "The lowest plasmon is taken as the first energy at which ε₁ rises through zero with an ε₂ under 2, or under 5 if that zero is sharp. The strongest peak of energy loss can lie far higher. Over 8 eV ε₁ often grazes zero, so the plasmon can be many eV wide, and another zero could have counted. Its energy hasn't been tested against measurement."], "structure": {"cell": {"a": 3.255, "c": 16.517}, "sites": [["Sc", "2g", 0, 0, 0.1351], ["Sc", "2g", 0, 0, 0.4056], ["Mg", "1c", 0.5, 0.5, 0], ["Mg", "2h", 0.5, 0.5, 0.2682], ["Cu", "1d", 0.5, 0.5, 0.5]], "relaxed_in": "r²SCAN", "starting_structure": "a calculated one from the Alexandria database"}, "values": {"unscreened_plasma_energy_of_free_electrons_eV": 3.68, "least_unscreened_plasma_energy_over_polarisations_eV": 2.5, "polarisation_of_plasmon_and_onset": "across c", "lowest_plasmon_eV": 12.28, "interband_onset_eV": null, "reflectance_percent": {"450 nm": 51, "550 nm": 54, "633 nm": 57, "650 nm": 58}, "permittivity_at_633_nm": {"ε1": -5.9, "ε2": 13}, "interband_ε2": {"0.5 eV": 58, "0.75 eV": 44, "1 eV": 38, "1.25 eV": 23, "1.5 eV": 17, "2 eV": 12, "3 eV": 7.4, "5 eV": 8.0}, "plasmonic_quality_−ε1/ε2_at_633_nm": 0.46, "colour_CIELAB": {"L*": 79, "a*": 1, "b*": 4, "C*": 4}, "sunlight_absorbed_by_an_opaque_piece_percent": 39, "daylight_through_a_10_nm_film_percent": 36, "width_of_hyperbolic_range_eV": 0.0, "absorption_of_a_small_sphere_in_water_um2_per_um3": {"400 to 700 nm": 27, "700 to 1350 nm": 6.3}, "mean_interband_ε2_from_800_to_2500_nm": 35}, "ground_state": {"method": "r²SCAN", "program": "dft", "energy_above_hull_meV_per_atom": 19, "magnetic_order": "none"}, "notes_on_the_results": {"notes": ["The free electrons' plasma energy is 3.68 eV (4.1 across c and 2.5 along c). The plasmon is given for light polarised across c, where the crystal conducts best. That polarisation's ε₁ first rises through zero at 3.91 eV, but with an ε₂ of 5.1 that is too damped to count as a plasmon. The lowest zero that is sharp, or has little loss, is the plasmon at 12.28 eV.", "Up to 8 eV, the mean ε₂ of the transitions between bands has a local peak of 8.7 at 5.6 eV. For light polarised across c, the ε₂ of the transitions between bands is already over 1 at 0.3 eV, the lowest energy that is looked at, so no onset is given. A clear window, in which it stays under 1 just above the plasmon, is looked for only where the plasmon lies under 5 eV.", "At 633 nm, by axis, ε is −4.2 + 12i across c and −9.2 + 14i along c. Depending on the polarisation, it reflects 54% across c and 64% along c, a contrast of 10 points.", "Between 0.5 and 5 eV, a small sphere of it in water absorbs with its most prominent peak at 3.72 eV, where its cross-section for each volume is 58 μm² per μm³ and ε is −1.1 + 5.5i for the polarisation that absorbs most. The sphere's plasmon needs ε₁ near −3.5 and a small ε₂.", "From 5.02 eV to 5.45 eV, ε₁ is negative for one polarisation and positive for another, and that is the widest of several such stretches. But to count as hyperbolic it has to be larger in size than ε₂ in both, and no such range is 0.05 eV wide. Within that stretch it comes nearest at 5.20 eV, where ε is −1.3 + 9.0i across c and 0.74 + 6.8i along c."]}, "run_times": {"this_property": ["r²SCAN single point with independent-particle optics (8 atoms, 507 k-points, 70 empty bands, k·p interpolation between the k-points): 16 min on 4 vCPUs (AMD EPYC)."]}}